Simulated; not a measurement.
{"formula": "TlSrAlF6", "space_group": "Imma", "property": "spin–orbit splittings at the band edges", "method": {"name": "r²SCAN with spin–orbit coupling", "program": "dft", "known_error": "In our tests on 11 semiconductors with no atom heavier than tellurium, r²SCAN's split-off energies were typically 5% under the measured ones (in Carrier and Wei, arXiv:cond-mat/0403409), while its gaps are usually too narrow, and its spin splittings have had only one test against measurement (Sakano et al., arXiv:1205.3005)."}, "notes": ["The bands, and so the gap, were made self-consistent with spin–orbit coupling, with no atom moved.", "The crystal has an inversion, which with time reversal keeps every level twofold, so no band's spins are split.", "Coordinates of k are in the reciprocal axes of the conventional cell.", "The remaining notes are on the crystal's structure and ground state.", "Without spin–orbit coupling, the gap in r²SCAN of a halide of Tl or Pb is typically about 10% too narrow.", "With spin–orbit coupling a gap in r²SCAN is usually too narrow, so it needn't be nearer the real one than the gap without."], "structure": {"cell": {"a": 7.208, "b": 8.038, "c": 9.798}, "sites": [["Tl", "4e", 0, 0.25, 0.594], ["Sr", "4a", 0, 0, 0], ["Al", "4c", 0.25, 0.25, 0.25], ["F", "4e", 0, 0.25, 0.2002], ["F", "4e", 0, 0.25, 0.8734], ["F", "16j", 0.2158, 0.0932, 0.3764]], "relaxed_in": "r²SCAN", "starting_structure": "a calculated one from the Alexandria database"}, "values": {"r²SCAN_gap_without_the_coupling_eV": 5.67, "r²SCAN_gap_with_the_coupling_eV": 5.4, "valence_top_at": "near k = (0, 0.17, 0)", "conduction_bottom_at": "zone-boundary point k = (0.5, 0, 0.5)", "valence_spin_splitting_meV": 0, "valence_spin_splitting_coefficient_α_eV_Å": 0, "conduction_spin_splitting_meV": 0, "conduction_spin_splitting_coefficient_α_eV_Å": 0}, "ground_state": {"method": "r²SCAN", "program": "dft", "energy_above_hull_meV_per_atom": 30, "magnetic_order": "none"}, "notes_on_the_results": {"notes": ["Without the coupling, neither edge is a threefold level that lies clear of the other bands, so no split-off energy is given."]}, "run_times": {"this_property": ["r²SCAN+SOC single point with band energies (18 atoms, 45 k-points, with a search for the band edges over many further k-points): 20 s on 16 vCPUs (Intel Xeon)."]}}